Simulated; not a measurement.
{"formula": "NiCoAsO6", "space_group": "P-31c", "property": "lattice thermal conductivity", "of": {"temperature_K": 300}, "method": {"name": "harmonic phonons by finite displacements in r²SCAN+U", "program": "Our DFT code for the forces and phonopy 4.13 for the interpolation, with our own scripts for the force constants and sums", "known_error": "In our tests of r²SCAN, 11 of 136 crystals with a measured structure had an imaginary mode, and in 7 crystals whose lowest mode was at 20i to 73i cm⁻¹, VASP's lay within 9 cm⁻¹ of it."}, "notes": ["The electrons are smeared by 0.15 eV, which weakens any anomaly that comes from the Fermi surface.", "r²SCAN can invent an imaginary mode in a magnetic metal: in our test it gave a stable ferromagnet (hcp Co) a large one, in two programs.", "The k-points can move a metal's low modes far: in our tests a denser mesh raised one by half in one metal, and made a large imaginary one real in another.", "The remaining notes are on the crystal's structure and ground state.", "r²SCAN+U can choose the wrong magnetic order, or give one to a crystal that really has none."], "caution": "Some of these results are doubtful; see the notes after them.", "values": {"conductivity_W_per_m_K": null}, "structure": {"cell": {"a": 4.79, "c": 8.529}, "sites": [["Ni", "2b", 0, 0, 0], ["Co", "2c", "1/3", "2/3", 0.25], ["As", "2d", "2/3", "1/3", 0.25], ["O", "12i", 0.0041, 0.3549, 0.6348]], "relaxed_in": "r²SCAN+U (U = 2.4 eV on Ni and 2.3 eV on Co)", "starting_structure": "a calculated one from the Alexandria database"}, "ground_state": {"method": "r²SCAN+U", "program": "our DFT code", "energy_above_hull_meV_per_atom": 129, "magnetic_order": "ferromagnetic"}, "notes_on_the_results": {"notes": ["No conductivity was calculated, since the Boltzmann equation needs every phonon to be real.", "The imaginary modes weren't calculated again with more k-points, although too few can make one where the bands are steep.", "There are imaginary modes at 2 of the 4 wavevectors that were calculated. The lowest calculated mode is 209i cm⁻¹ at Γ. It has 52% of its kinetic energy on O and 40% on Co, and moves the atoms mostly perpendicular to c. Co moves furthest. So the crystal, as calculated, would distort at 0 K, unless zero-point motion prevents it. Heat can make such a structure stable, which harmonic phonons can't show.", "The remaining notes are on the crystal's structure and ground state.", "The Ni and Co ions lie on a symmetry axis and, by a rough count from the net moment, may have their d level partly filled, and no run started from a Jahn–Teller distortion that alternates from ion to ion. So r²SCAN+U could have missed a gap that needs such a distortion, or an order of the orbitals or charges.", "The crystal comes out as a metal with its U, which suits insulators: a U favours moments, and an order of charges or orbitals that would open a gap can be missed."]}, "run_times": {"this_property": ["Our DFT code, r²SCAN+U single point, 48 runs (spin-polarised): from 20 s (18 atoms, 384 k-points) to 10 min (36 atoms, 192 k-points) on 16 vCPUs (Intel Xeon), summing to 4.3 h.", "phonopy, phonon spectrum and thermal properties from given force constants (18 atoms): 3 s on 4 vCPUs (Intel Xeon).", "phonopy, phonon density of states from given force constants (18 atoms): 2 s on 4 vCPUs (Intel Xeon).", "Together these used 69 vCPU-hours."]}}